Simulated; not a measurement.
{"material": "amorphous Si₅₅B₂₉H₁₁C₅ at 2.268 g/cm³", "family": "covalent amorphous films", "design": {"base": "Si", "second": "C", "second_percent": 5, "third": "B", "third_percent": 29, "fourth": "H", "fourth_percent": 11, "packing": 98}, "nominal_atomic_percent": {"B": 29.0, "C": 5.0, "H": 11.0, "Si": 55.0}, "method": "One cell of this glass, which learned potentials quenched from the melt and DFT then relaxed. One cell's values scatter about the glass's. Springs hindered gas molecules from forming while it was hot, and where there is Si they also hinder any O from bonding to C or H. The density is an input. So fast a quench leaves far more dangling bonds than a real film has, and the composition may really crystallise or unmix. VASP then calculated the cells in r²SCAN+rVV10 at one k-point, without spin. A learned potential proposes how the ions follow a strain or a field, and directions in which it slides are pinned. That can leave one cell's modulus a fifth too high. The moduli are Voigt's averages, an upper bound. Neighbours are counted within 0.4 Å of the sum of their covalent radii but not across four-membered rings, and their means are over the atoms other than hydrogen. The mean bond length averages each kind of bond's median, and leaves out bonds to hydrogen. The formation energy is from the elements' crystals and molecules, with no correction. The electrons' responses are plain r²SCAN's. The spectrum is of independent electrons on a finer mesh, with the empty bands raised by HSE06's shift. The index is at 633 nm, from ε∞ in a finite field, with that spectrum's dispersion.", "check_against_measurements": {"summary": "Against measurements on deposited films, at their measured densities, this method's mean error, and its root-mean-square error in a change, were: Young's modulus 15% high and 31% (9 cases, and 4 with no value); index 31% high and 76% (10 cases, and 7 with no value); dielectric constant κ 4% low and 23% (13 cases, and 1 with no value). Over amorphous materials of all sorts, they were 1% high and 2% for 50 bond lengths, and 1% high and 13% for 53 coordination numbers. The index did no better than predicting no change. No formation energy or thermal conductivity was compared.", "properties": {"Young's modulus": {"bar": "missed, with an error in a change of 31%, against a bar of 22% and 143% for predicting no change", "least_change_taken_as_resolved": "37%"}, "dielectric constant κ": {"bar": "missed, with an error in a change of 23%, against a bar of 15% and 40% for predicting no change", "least_change_taken_as_resolved": "27%"}, "mean bond length": {"bar": "missed, with an error in a change of 2.7% among films, against a bar of 2% and 22% for predicting no change", "least_change_taken_as_resolved": "4%"}, "mean coordination number": {"bar": "missed, with an error in a change of 13% (15% among films), against a bar of 10% and 69% for predicting no change", "least_change_taken_as_resolved": "17%"}}, "failed": {"refractive index": "an error in a change of 76%, against a bar of 3.5% and 18% for predicting no change"}}, "atoms_in_the_cell": {"B": 32, "C": 6, "H": 12, "Si": 60}, "density_g_per_cm3": 2.268, "youngs_modulus_gpa": 120.641, "mean_coordination": 4.459, "mean_bond_length_angstrom": 2.087, "formation_energy_ev_per_atom": 0.237, "pressure_gpa": -0.567, "bulk_modulus_gpa": 77.31, "shear_modulus_gpa": 48.649, "failures": [], "structure_from_the_learned_potential": {"cubic_cell_side_angstrom": 11.57, "positions_angstrom": {"B": [[8.918, 9.577, 10.822], [6.309, 5.79, 6.52], [4.401, 3.969, 4.235], [3.28, 0.229, 9.999], [9.63, 7.026, 10.149], [6.379, 3.912, 6.477], [9.349, 5.261, 5.581], [2.684, 10.41, 0.886], [1.237, 9.835, 0.126], [6.043, 6.318, 4.858], [6.095, 3.33, 4.623], [3.142, 10.057, 9.655], [8.412, 6.105, 8.017], [4.963, 4.767, 6.986], [1.345, 11.533, 0.535], [3.77, 4.823, 5.685], [3.01, 0.43, 0.223], [7.762, 11.29, 8.207], [2.767, 9.229, 11.159], [1.789, 11.151, 9.286], [6.86, 2.114, 3.59], [5.899, 4.948, 3.706], [1.492, 9.589, 10.004], [4.809, 3.356, 5.894], [3.881, 10.608, 11.145], [4.745, 6.229, 6.009], [10.297, 4.086, 8.24], [0.645, 11.021, 10.588], [11.177, 7.726, 4.832], [4.478, 5.794, 4.349], [1.725, 0.824, 10.573], [10.777, 5.708, 10.115]], "C": [[7.126, 6.776, 7.407], [8.309, 6.481, 9.555], [9.332, 0.299, 8.287], [9.595, 5.273, 7.246], [9.861, 8.579, 10.05], [9.988, 4.326, 9.836]], "H": [[4.322, 7.255, 6.42], [0.377, 5.659, 10.406], [0.687, 0.471, 1.39], [11.034, 11.167, 10.362], [3.0, 10.139, 1.993], [0.983, 8.713, 9.39], [10.91, 8.784, 10.241], [3.018, 8.083, 11.366], [0.392, 9.064, 0.612], [6.422, 7.397, 4.501], [7.091, 2.646, 2.526], [4.627, 4.686, 8.124]], "Si": [[6.414, 4.718, 11.459], [9.29, 7.152, 4.769], [4.437, 1.542, 9.048], [10.345, 6.364, 0.816], [1.123, 11.239, 7.391], [5.85, 10.706, 11.347], [4.068, 1.644, 6.681], [8.972, 10.937, 5.213], [6.675, 5.749, 2.013], [5.325, 6.765, 10.917], [2.262, 9.32, 6.555], [7.499, 3.156, 7.956], [6.377, 9.965, 1.879], [3.937, 8.916, 8.197], [11.01, 4.261, 1.758], [10.569, 3.151, 11.144], [1.126, 2.695, 10.152], [1.808, 4.386, 1.762], [0.748, 3.517, 7.882], [9.805, 8.672, 8.094], [7.058, 10.431, 6.454], [11.554, 9.263, 3.648], [3.605, 9.5, 4.614], [5.69, 0.467, 3.118], [10.809, 6.539, 8.045], [6.75, 1.321, 11.249], [5.44, 7.773, 1.584], [0.759, 6.037, 4.537], [10.231, 1.142, 2.256], [6.786, 7.517, 9.146], [8.64, 7.098, 2.297], [5.055, 11.266, 5.335], [0.657, 7.568, 6.491], [6.687, 1.224, 8.927], [1.235, 1.505, 4.285], [4.876, 2.94, 11.259], [7.961, 8.221, 6.539], [3.892, 7.431, 3.305], [7.472, 4.84, 5.092], [9.734, 10.536, 2.991], [2.977, 2.903, 3.125], [7.215, 9.821, 9.671], [10.58, 2.166, 5.202], [2.702, 4.042, 11.203], [2.779, 6.891, 8.226], [2.004, 5.254, 6.605], [1.724, 1.737, 6.559], [10.395, 10.764, 7.177], [8.69, 1.379, 4.005], [9.051, 1.489, 0.248], [10.664, 4.357, 4.303], [3.212, 6.071, 10.279], [8.127, 4.621, 9.818], [9.602, 2.106, 7.501], [4.092, 1.53, 1.56], [0.267, 7.878, 1.775], [1.691, 10.71, 4.28], [1.947, 6.54, 2.579], [8.548, 9.335, 1.327], [9.301, 11.45, 10.145]]}}, "structure_relaxed_by_dft": {"cubic_cell_side_angstrom": 11.57, "positions_angstrom": {"B": [[8.855, 9.593, 10.839], [6.299, 5.806, 6.558], [4.424, 3.941, 4.28], [3.281, 0.203, 10.004], [9.614, 7.132, 10.081], [6.435, 3.927, 6.524], [9.327, 5.319, 5.565], [2.656, 10.442, 0.924], [1.218, 9.819, 0.172], [6.002, 6.323, 4.9], [6.103, 3.333, 4.643], [3.154, 10.016, 9.696], [8.387, 6.222, 8.021], [4.984, 4.721, 7.042], [1.317, 11.547, 0.544], [3.762, 4.733, 5.738], [2.983, 0.447, 0.222], [7.799, 11.395, 8.166], [2.769, 9.223, 11.23], [1.777, 11.092, 9.297], [6.836, 2.156, 3.596], [5.899, 4.949, 3.755], [1.499, 9.534, 10.048], [4.858, 3.317, 5.935], [3.868, 10.614, 11.188], [4.701, 6.165, 6.059], [9.703, 4.13, 8.303], [0.615, 10.988, 10.595], [11.22, 7.724, 4.861], [4.448, 5.76, 4.388], [1.699, 0.796, 10.555], [10.758, 5.785, 10.128]], "C": [[7.085, 6.841, 7.416], [8.268, 6.574, 9.582], [9.466, 0.386, 8.193], [9.551, 5.366, 7.271], [9.832, 8.679, 10.008], [9.925, 4.401, 9.876]], "H": [[4.209, 7.178, 6.453], [0.375, 5.723, 10.361], [0.661, 0.512, 1.391], [11.007, 11.12, 10.397], [2.997, 10.193, 2.039], [0.992, 8.641, 9.444], [10.882, 8.91, 10.19], [3.075, 8.108, 11.5], [0.249, 9.138, 0.581], [6.354, 7.421, 4.552], [7.11, 2.695, 2.535], [4.626, 4.64, 8.188]], "Si": [[6.331, 4.754, 11.52], [9.308, 7.201, 4.747], [4.5, 1.538, 9.102], [10.407, 6.415, 0.749], [1.178, 11.112, 7.377], [5.828, 10.703, 11.379], [4.178, 1.575, 6.687], [9.056, 10.968, 5.129], [6.701, 5.747, 2.063], [5.294, 6.825, 10.959], [2.375, 9.237, 6.594], [7.579, 3.284, 8.055], [6.387, 9.966, 1.912], [4.038, 8.89, 8.268], [11.022, 4.323, 1.729], [10.537, 3.192, 11.146], [1.05, 2.648, 10.115], [1.823, 4.304, 1.754], [0.756, 3.199, 7.781], [9.761, 8.734, 8.053], [7.13, 10.503, 6.411], [0.135, 9.133, 3.564], [3.648, 9.474, 4.643], [5.704, 0.482, 3.104], [10.777, 6.631, 8.037], [6.721, 1.328, 11.331], [5.457, 7.761, 1.635], [0.781, 6.036, 4.484], [9.906, 0.81, 2.213], [6.724, 7.566, 9.156], [8.668, 7.078, 2.262], [5.114, 11.248, 5.316], [0.706, 7.577, 6.486], [6.797, 1.315, 8.983], [1.3, 1.458, 4.253], [4.819, 2.978, 11.237], [7.953, 8.261, 6.504], [3.895, 7.404, 3.331], [7.464, 4.866, 5.109], [9.801, 10.25, 3.042], [3.026, 2.873, 3.15], [7.17, 9.877, 9.659], [10.596, 2.207, 5.023], [2.627, 4.008, 11.157], [2.909, 6.811, 8.184], [1.935, 5.176, 6.572], [1.879, 1.54, 6.506], [10.453, 10.758, 7.093], [8.65, 1.458, 4.008], [9.038, 1.492, 0.18], [10.648, 4.424, 4.268], [3.213, 6.046, 10.298], [8.066, 4.761, 9.945], [9.923, 2.149, 7.437], [4.099, 1.532, 1.537], [0.434, 7.867, 1.651], [1.804, 10.679, 4.058], [2.026, 6.469, 2.506], [8.526, 9.31, 1.31], [9.136, 11.479, 9.984]]}}, "run_times": ["melt and quenches on learned NEPs in LAMMPS, and an anneal on PET-MAD-S 1.6, 6 runs (105 to 111 atoms): 3,673 to 6,217 s each on 4 vCPUs (AMD EPYC, Intel Xeon).", "r²SCAN+rVV10 relaxation in VASP, 6 runs (105 to 111 atoms): 377 to 808 s each on 16 vCPUs (AMD EPYC, Intel Xeon).", "r²SCAN response to a field in VASP, with no result, 2 runs: 36 to 56 s each on 16 vCPUs (Intel Xeon).", "r²SCAN+rVV10 elastic constants in VASP, 6 runs (105 to 111 atoms): 533 to 1,188 s each on 16 vCPUs (AMD EPYC).", "HSE06 levels in VASP, 4 runs (109 to 111 atoms): 69 to 164 s each on 16 vCPUs (AMD EPYC).", "r²SCAN optical spectrum in VASP, 4 runs (109 to 111 atoms): 200 to 512 s each on 16 vCPUs (AMD EPYC, Intel Xeon).", "r²SCAN response to a field in VASP, 2 runs (109 to 111 atoms): 891 to 1,443 s each on 16 vCPUs (AMD EPYC, Intel Xeon).", "r²SCAN+rVV10 force constants in VASP, 2 runs (109 to 111 atoms): 381 to 618 s each on 16 vCPUs (AMD EPYC)."]}